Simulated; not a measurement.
{"formula": "CsNaHfF6", "space_group": "P-31c", "property": "band gap", "method": {"name": "HSE06, without phonons or spin–orbit coupling, but for the values that name the coupling", "program": "dft"}, "notes": ["The change that spin–orbit coupling makes to the gap is from HSE06 made self-consistent with it."], "structure": {"cell": {"a": 5.867, "c": 12.526}, "sites": [["Cs", "2b", 0, 0, 0], ["Na", "2c", "1/3", "2/3", 0.25], ["Hf", "2d", "2/3", "1/3", 0.25], ["F", "12i", 0.0364, 0.4049, 0.6588]], "relaxed_in": "r²SCAN", "starting_structure": "a calculated one from the Alexandria database"}, "values": {"band_gap_eV": 8.96, "gap_type": "direct", "valence_top_at": "Γ", "conduction_bottom_at": "Γ", "least_direct_gap_eV": 8.96, "band_gap_with_spin_orbit_eV": 8.93, "least_direct_gap_with_spin_orbit_eV": 8.93}, "ground_state": {"method": "r²SCAN", "program": "dft", "energy_above_hull_meV_per_atom": 29, "band_gap_eV": 7.76, "band_gap_with_spin_orbit_eV": 7.74, "magnetic_order": "none"}, "notes_on_the_results": {"on_the_method": {"known_error": "In our tests on 19 halides to which it gave over 6 eV, HSE06 was 2 eV narrower than the measured gap on average."}}, "run_times": {"this_property": ["HSE06 single point with band energies (18 atoms, 32 k-points, bands at 1 k-point): 26 s on 16 vCPUs (Intel Xeon).", "HSE06 single point (18 atoms, 12 k-points): 11 s on 16 vCPUs (Intel Xeon).", "HSE06+SOC single point (18 atoms, 12 k-points): 89 s on 16 vCPUs (Intel Xeon).", "Together these used 34 vCPU-minutes."]}}